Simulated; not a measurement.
{"formula": "InI2Br", "space_group": "P1", "property": "effective masses", "method": {"name": "r²SCAN+rVV10 without spin–orbit coupling or phonons, as the bare bands' conductivity masses, averaged over each edge's carriers at 300 K", "program": "The DFT code and BoltzTraP2 26.3.1", "known_error": "In our tests against HSE06 with spin–orbit coupling, r²SCAN's mean masses were 8% off for the electrons of 12 semiconductors and 13% off for the holes of nine, which were mostly too light."}, "notes": ["A carrier's mass is the harmonic mean over directions.", "The distance to the next band is the least at one k-point, among the states within 0.1 eV of the edge.", "Spin–orbit coupling on its heavy atoms can change the masses markedly.", "Coordinates of k are in the reciprocal axes of the conventional cell.", "The remaining notes are on the crystal's structure and ground state.", "The gap of a halide in r²SCAN+rVV10 is typically 25 to 35% too narrow, by our tests.", "With spin–orbit coupling a gap in r²SCAN+rVV10 is usually too narrow, so it needn't be nearer the real one than the gap without."], "values": {"electron_mass_mₑ": 1.2, "electron_masses_by_direction_mₑ": {"at 18° from a": 0.76, "at 16° from [01−1]": 1.4, "at 9° from [111]": 2.2}, "electron_mass_within_layers_mₑ": 1.0, "electron_density_of_states_mass_mₑ": 2.5, "effective_density_of_conduction_states_at_300_K_per_cm3": 9.8e+19, "conduction_bottom_at": "near k = (0.47, 0.09, −0.41)", "distance_to_the_next_conduction_band_eV": 0.37, "hole_mass_mₑ": 1.4, "hole_masses_by_direction_mₑ": {"at 7° from a": 0.66, "at 17° from the normal to the ac plane": 1.8, "normal to the ab plane": 43}, "hole_mass_within_layers_mₑ": 0.97, "hole_density_of_states_mass_mₑ": 3.3, "effective_density_of_valence_states_at_300_K_per_cm3": 1.5e+20, "valence_top_at": "zone-boundary point k = (0, 0, 0.5)", "distance_to_the_next_valence_band_eV": 0.02}, "structure": {"cell": {"a": 7.039, "b": 7.13, "c": 7.801, "alpha": 90.75, "beta": 115.87, "gamma": 119.44}, "sites": [["In", "1a", 0, 0, 0], ["In", "1a", 0.3375, 0.672, 0.0024], ["I", "1a", 0.1727, 0.2543, 0.752], ["I", "1a", 0.1819, 0.4188, 0.2574], ["I", "1a", 0.5007, 0.9197, 0.75], ["I", "1a", 0.8394, 0.5889, 0.7479], ["Br", "1a", 0.4522, 0.0467, 0.2334], ["Br", "1a", 0.8189, 0.7771, 0.2317]], "relaxed_in": "r²SCAN+rVV10", "starting_structure": "a calculated one from the Materials Project"}, "ground_state": {"method": "r²SCAN+rVV10", "program": "dft", "energy_above_hull_meV_per_atom": 8, "magnetic_order": "none"}, "run_times": {"this_property": ["r²SCAN+rVV10 single point with band energies, 5 runs (8 atoms, 48 k-points): from 14 s (bands at 106 k-points) to 36 s (bands at 320 k-points) on 16 vCPUs (Intel Xeon), summing to 2.2 min.", "r²SCAN+rVV10 single point with band energies (8 atoms, 48 k-points, bands at 1 k-point): 23 s on 4 vCPUs (Intel Xeon).", "BoltzTraP2, band interpolation and Boltzmann transport (8 atoms, 5 bands, 632 irreducible k-points): 9 s on 4 vCPUs (AMD EPYC).", "Together these used 37 vCPU-minutes."]}}